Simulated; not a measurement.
{"formula": "LaYRu", "space_group": "P-62m", "property": "Bader charges", "method": {"name": "r²SCAN, with Bader's analysis of the density", "program": "our DFT code", "known_error": "In our tests on over 100 crystals, our DFT code's and VASP's mean charges of an element differed by 0.01 e in the median, and by about 0.3 e at most, in perchlorates, where our DFT code's match a calculation with all the electrons."}, "notes": ["Sites are numbered by element in the order of the structure's list, and are given only where an element's atoms differ by 0.05 e or more.", "A Bader charge is not an oxidation state: in a salt it's usually smaller, and in an alloy it also counts how the atoms share the space.", "Our own script averages the atoms' charges, and gives any maximum of the density on a bond between two like atoms of a non-metal or metalloid to those atoms.", "Electrons between the atoms, as in an electride, count as an atom's unless the density has a maximum there."], "values": {"mean_charges_e": {"La": 1.07, "Y": 1.27, "Ru": -2.34}, "charges_of_unlike_sites_e": {"Ru1": -2.74, "Ru2": -2.14}, "mean_basin_volumes_Å3": {"La": 24.8, "Y": 17.9, "Ru": 33.9}}, "structure": {"cell": {"a": 7.686, "c": 4.494}, "sites": [["La", "3f", 0.4146, 0, 0], ["Y", "3g", 0.7445, 0, 0.5], ["Ru", "1a", 0, 0, 0], ["Ru", "2d", "1/3", "2/3", 0.5]], "relaxed_in": "r²SCAN", "starting_structure": "a calculated one from the Alexandria database"}, "ground_state": {"method": "r²SCAN", "program": "our DFT code", "energy_above_hull_meV_per_atom": 109, "magnetic_order": "none"}, "run_times": {"this_property": ["Our DFT code, r²SCAN single point with Bader charges (9 atoms, 539 k-points): 41 s on 4 vCPUs (Intel Xeon)."]}}